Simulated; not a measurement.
{"formula": "LaYCu4", "space_group": "Immm", "property": "electric field gradients and quadrupole couplings", "method": {"name": "r²SCAN", "program": "dft", "known_error": "In our tests on 74 crystals, 83 quadrupole couplings of various elements lay typically 10% from the measured ones, and within 25% four times in five, though small ones can be far off."}, "notes": ["The gradients are for atoms at rest. Vzz is the tensor's principal value of largest size. A coupling is the size of eQVzz/h, for the isotope's tabulated quadrupole moment Q (Stone, IAEA, INDC(NDS)-0833, 2021)."], "caution": "Some of these results are doubtful; see the notes after them.", "structure": {"cell": {"a": 4.233, "b": 7.358, "c": 7.469}, "sites": [["La", "2a", 0, 0, 0], ["Y", "2c", 0.5, 0.5, 0], ["Cu", "8l", 0, 0.3338, 0.2415]], "relaxed_in": "r²SCAN", "starting_structure": "a guess, made by putting other elements into another crystal's structure, and relaxing or resizing it with learned potentials"}, "values": {"sites": {"La": {"Vzz_1e21_V_per_m2": -2.02, "asymmetry": 0.02, "isotope": "139La", "quadrupole_coupling_size_MHz": 10.1, "highest_NQR_line_MHz": 2.16}, "Y": {"Vzz_1e21_V_per_m2": -1.14, "asymmetry": 0.67}, "Cu": {"Vzz_1e21_V_per_m2": 6.27, "asymmetry": 0.06, "Vzz_axis": "at 78° to its shortest bond (to Cu)", "isotope": "63Cu", "quadrupole_coupling_size_MHz": 33.4, "highest_NQR_line_MHz": 16.7}}}, "ground_state": {"method": "r²SCAN", "program": "dft", "energy_above_hull_meV_per_atom": 11, "magnetic_order": "none"}, "notes_on_the_results": {"notes": ["Among the atoms of Cu, Vzz lies along 2 different directions.", "By Löwdin's projections, Cu's d orbitals hold 9.73 electrons, and dxy + dx²−y² − (dxz + dyz)/2 − dz² is 0.00, with z along the axis of Vzz. These counts move charge from anions to cations, so they compare only between sites with like neighbours, and to about 0.03 electron. A positive imbalance makes Vzz more positive, but uneven p orbitals, which aren't counted, often outweigh it.", "At La and Y, a coarser mesh of k-points may change the gradient by up to a quarter, or by 0.04 × 10²¹ V/m² where it is small.", "The remaining notes are on the crystal's structure and ground state.", "The crystal's relaxation moved far from the starting structure.", "The crystal's relaxation began in space group Imm2 with 6 atoms in the primitive cell, and ended within 0.03 Å of the higher symmetry of space group Immm."]}, "run_times": {"this_property": ["r²SCAN single point with electric field gradients, 2 runs (6 atoms): 25 s (2,048 k-points) and 27 s (4,000 k-points) on 16 vCPUs (AMD EPYC).", "r²SCAN single point (6 atoms, 768 k-points): 57 s on 4 vCPUs (AMD EPYC).", "Together these used 18 vCPU-minutes."]}}